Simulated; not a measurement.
{"formula": "BaSi0.25Ge0.75O3", "space_group": "P2_12_12_1", "property": "random alloy", "of": {"alloy": "BaSi1-xGexO3", "x": 0.75}, "method": {"name": "r²SCAN on a special quasirandom cell of 120 atoms, at 0 K and without the entropy of mixing; the gap is HSE06's without spin–orbit coupling, self-consistent on one k-point, plus what a dense mesh adds in the end members, and with degenerate band edges averaged", "program": "The DFT code, and icet 4.0 for the arrangement", "known_error": "In our tests on crystals other than halides to which it gave 4 to 6 eV, HSE06 missed 14 measured band gaps by 0.4 eV on average, nearly always too narrow, and 28 edges of absorption by as much, either way; in 15 alloys, mostly of tetrahedral semiconductors, its bowing was 0.2 eV off on average."}, "notes": ["In our tests two codes' mixing energies differed by up to 1.3 meV per atom, which here would be 0.03 eV in the interaction parameter.", "The distances are means over each shared site's 4 nearest atoms.", "Coordinates of k are in the reciprocal axes of the conventional cell."], "values": {"band_gap_eV": 5.57, "band_gap_with_spin_orbit_eV": 5.57, "gap_type": "indirect", "valence_top_at": "near k = (0.4, 0, 0.11)", "conduction_bottom_at": "Γ", "least_direct_gap_eV": 5.8, "bowing_at_this_x_eV": 0.81, "end_members_gaps_in_this_structure_eV": {"BaSiO3": 6.38, "BaGeO3": 5.49}, "mixing_energy_meV_per_atom": 2.2, "interaction_parameter_eV_per_shared_site": 0.059, "formation_energy_eV_per_atom": -2.67, "density_g_per_cm3": 4.87, "volume_Å3_per_atom": 16.83, "volume_above_vegards_law_percent": 0.0, "mean_nearest_neighbour_distances_Å": {"Si–O": 1.64, "Ge–O": 1.76}}, "structure": {"cell": {"a": 4.62, "b": 5.704, "c": 12.775}, "sites": [["Ba", "4a", 0.225, 0.1841, 0.1403], [{"Si": 0.25, "Ge": 0.75}, "4a", 0.1746, 0.8058, 0.9246], ["O", "4a", 0.2014, 0.2845, 0.5492], ["O", "4a", 0.2378, 0.0962, 0.9097], ["O", "4a", 0.2448, 0.6154, 0.8266]], "relaxed_in": "r²SCAN", "starting_structure": "one between the relaxed BaSiO3 and BaGeO3, both begun in the structure of BaSiO3, which is a calculated one from the Materials Project"}, "ground_state": {"method": "r²SCAN", "program": "dft", "energy_above_hull_meV_per_atom": 17}, "notes_on_the_results": {"notes": ["Among measured and predicted phases the hull is of BaGeO3 (C2/c) and BaSiO3 (C2/c), and lies 15 meV per atom below the end members in this structure, from which the mixing energy is taken.", "The structure is the supercell's average, in BaSiO3's symmetry, and the atoms lie up to 0.18 Å from its sites. A learned potential took the relaxation's first steps, and DFT finished it.", "The formation energy is relative to bcc Ba, diamond Ge, diamond Si and O₂ molecules."]}, "run_times": {"this_property": ["r²SCAN single point, 2 runs (20 atoms): 29 s (32 k-points, spin-polarised) and 34 s (120 k-points) on 4 vCPUs (Intel Xeon 6975P-C).", "r²SCAN relaxation (20 atoms, 32 k-points, 6 steps): 26 s on 4 vCPUs (Intel Xeon 6975P-C).", "r²SCAN single point with band energies, 2 runs (20 atoms, 32 k-points): 12 s (bands at 10 k-points) and 47 s (bands at 73 k-points) on 4 vCPUs.", "The learned potential PET-MAD, first guess at the structure, which DFT may not use (20 atoms): 20 s on 4 vCPUs (AMD EPYC).", "r²SCAN single point, 5 runs (20 atoms): from 20 s to 31 s (both of those: 24 k-points, spin-polarised) on 4 vCPUs (AMD EPYC), summing to 2.0 min.", "r²SCAN relaxation, 2 runs (20 atoms, 24 k-points): 26 s (4 steps) and 29 s (6 steps) on 4 vCPUs (AMD EPYC).", "r²SCAN relaxation (120 atoms, 2×2×2 k-mesh, 6 steps): 1.8 min on 16 vCPUs (AMD EPYC).", "r²SCAN single point with band energies, 2 runs: 20 s (20 atoms, 24 k-points, bands at 72 k-points) and 47 s (120 atoms, 1 k-point, bands at 5 k-points) on 16 vCPUs (AMD EPYC).", "r²SCAN single point with band energies, 4 runs (20 atoms): from 9 s (6 k-points, bands at 4 k-points) to 30 s (24 k-points, bands at 19 k-points) on 4 vCPUs (AMD EPYC), summing to 76 s.", "The learned potential PET-MAD, relaxations of the shaken end members, with the choice of their supercell (120 atoms): 1.8 min on 4 vCPUs (AMD EPYC).", "HSE06 single point with band energies, 4 runs (20 atoms, bands at 4 k-points): from 18 s (18 k-points) to 28 s (6 k-points) on 16 vCPUs (AMD EPYC), summing to 95 s.", "icet and the learned potential PET-MAD, search for a special quasirandom structure, and its relaxation to start DFT from (120 atoms): 2.0 min on 4 vCPUs (AMD EPYC).", "r²SCAN+SOC single point with band energies (20 atoms, 6 k-points, bands at 4 k-points): 37 s on 4 vCPUs (AMD EPYC).", "r²SCAN+SOC single point with band energies (20 atoms, 6 k-points, bands at 4 k-points): 16 s on 16 vCPUs (AMD EPYC).", "HSE06 single point with unfolded bands (120 atoms, 1 k-point, bands at 4 k-points): 75 min on 16 vCPUs (AMD EPYC).", "Together these used 22 vCPU-hours.", "Its runs, timed or not, include those on its pure end members."]}}